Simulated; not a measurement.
{"film": "organosilicate glass (SiCOH) with two methyl groups to three Si", "gas": "Ar", "method": "Plane-wave PAW DFT in VASP 6.6.1, at Γ, in fixed periodic cells with one neutral molecule or atom of the gas. The learned potential PET-MAD-S 1.6, with D3, proposed the sites and paths, and chose the optimiser's steps. Any structure here was then relaxed on r²SCAN+rVV10's own forces, with a cutoff of 400 eV and VASP's standard PAW datasets for most non-metals. Those settings also gave the vibrations, and leave multiple bonds such as N₂'s about 1% too long. Energies are single points at those structures, with more accurate datasets and a cutoff of 600 eV, in r²SCAN+rVV10, rev-vdW-DF2, PBE0-D3(BJ) and r²SCAN. The last lacks long-range dispersion, and any of them may prefer another site or path than the first's. Spin is assumed to be absent. Energies have no zero-point or thermal term, unless they say so.", "cells": "The film is modelled by 5 periodic cells, with no surface, which were chosen from 12 for a low energy and a wide gap. Each was built from chosen groups, with no dangling bond, by Wooten, Winer and Weaire's bond switching on our own rough springs, at a chosen 1.45 g/cm³, so its chemistry is assumed, and a deposited film has more defects. The learned potential PET-MAD-S 1.6 then relaxed each, with or without a brief anneal, and kept whichever of 50 or more local disturbances lowered it, and r²SCAN+rVV10 relaxed it to zero stress. This case tried 5 of them, with their atoms relaxed again in VASP.", "check_against_measurements": "This case has no verdict of its own. r²SCAN+rVV10's medians, with zero-point energy, were compared with measurements by marks that were set beforehand. For He, Ne, H₂, O₂, Ar and N₂ in plain, melt-quenched amorphous SiO₂ they're 0.07 eV from silica glass's heats of solution on average, and five bind too strongly. That passes the mark of 0.1 eV, but is 64% of their mean size, so it shows little more than that they're small. SiO₂ of ordinary density that was built by bond switching does the same.", "known_errors": "These are in r²SCAN+rVV10, with percentages of the values' mean size. A case's cells scatter by 0.12 eV (33%) on average, as a standard deviation, so a median of five is itself rough. In cells of 22 films, nearly all of light elements, eight k-points, relaxing at the final settings, or single points in a second code (our DFT code) each moved the value by at most 0.006 eV (under 2%) on average, as did eight copies of the cell with one molecule, in the learned potential. A harder search from another seed found a site more than 0.05 eV lower in 1 of 30 cells, by 0.38 eV (57% of that one).", "film_alone": {"atoms_in_a_cell": {"Si": 27, "C": 18, "O": 45, "H": 54}, "density_g_per_cm3": 1.61, "median_gap_at_Γ_eV": {"r²SCAN+rVV10": 6.12, "rev-vdW-DF2": 5.34, "PBE0-D3(BJ)": 7.88, "r²SCAN": 6.26}}, "definitions": "A cell's energy of solution is that of moving one molecule or atom from the vacuum to the lowest site found in that cell, and is negative where it binds. The gas has to stay whole, with no new covalent bond, though it may bind to a metal's ion, and H₂O, NH₃, HF and H₂ to any cation. The potential relaxed it from dozens of starts in each cell, and r²SCAN+rVV10 from the lowest few of those. A real film also has rare sites that cells so small lack, which could hold the first of a gas more tightly. The gas's vibrations are harmonic, with the film held. One whose force constant is negative or under 0.05 eV/Å² is listed as soft, and is raised to that wherever it's used. The film's strain energy is that of its atoms as they stand, with the gas taken away, minus the relaxed film's. Two of the film's atoms count as bonded up to 0.33 Å beyond their covalent radii's sum, but not a metal to a metal, Si or Ge, nor two cations that only share an edge. A bond is listed as broken or made only if their distance also changes by more than 0.5 Å.", "cells_with_a_value": 5, "median_energy_of_solution_eV": {"r²SCAN+rVV10": -0.22, "rev-vdW-DF2": -0.19, "PBE0-D3(BJ)": -0.18, "r²SCAN": -0.06}, "methods_with_dispersion_agree": {"on_the_sign": true, "spread_eV": 0.04, "as_a_percent_of_r²SCAN+rVV10's": 18}, "r²SCAN+rVV10's_median_with_the_gas's_zero-point_energy_eV": -0.21, "by_cell": {"cell 1": {"energy_above_the_free_gas_eV": {"r²SCAN+rVV10": -0.17, "rev-vdW-DF2": -0.12, "PBE0-D3(BJ)": -0.12, "r²SCAN": 0.01}, "r²SCAN+rVV10": {"zero-point_energy_above_the_free_gas's_eV": 0.01, "gas's_wavenumbers_per_cm": [40, 70, 80], "nearest_contacts_Å": "Ar···H 2.83, Ar···H 2.87, Ar···H 2.92, Ar···H 2.95, Ar···H 3.04, Ar···H 3.21", "gas's_Bader_charge": -0.01, "from_its_centre_to_the_untouched_film's_nearest_atom_Å": 2.71, "film's_largest_move_Å": "H 0.35", "film's_strain_energy_eV": 0.02, "film's_bonds_changed": "none", "film's_atoms_within_4_Å_of_that_centre": "H -2.46 -0.66 -1.24; H 1.44 -1.72 -1.78; H 1.09 0.86 2.57; H 2.08 -1.86 0.95; H -2.33 0.13 1.95; H -0.49 2.41 -2.07; O 0.64 3.13 0.31; H -2.30 -2.28 -0.53; C -2.98 -1.43 -0.66; H -3.21 -1.01 0.32; O 3.35 0.38 -0.36; H 1.05 -2.75 2.09; C 1.11 1.90 2.89; C 2.49 -1.69 -2.08; O -1.83 3.01 1.13; H -2.22 2.44 -1.69; C -1.31 3.04 -1.70; Si -0.87 3.65 -0.01; O 2.36 1.11 -2.72; C 2.08 -2.61 1.75; Si 3.24 -0.02 -1.93; Si 1.67 3.05 1.55; H 0.11 2.18 3.24; H 0.41 -0.81 -3.81; C -2.99 0.80 2.50"}}, "cell 2": {"energy_above_the_free_gas_eV": {"r²SCAN+rVV10": -0.24, "rev-vdW-DF2": -0.22, "PBE0-D3(BJ)": -0.2, "r²SCAN": -0.06}, "r²SCAN+rVV10": {"zero-point_energy_above_the_free_gas's_eV": 0.01, "gas's_wavenumbers_per_cm": [30, 60, 70], "nearest_contacts_Å": "Ar···H 3.19, Ar···H 3.20, Ar···H 3.21, Ar···O 3.28, Ar···O 3.31, Ar···O 3.33", "gas's_Bader_charge": 0.0, "from_its_centre_to_the_untouched_film's_nearest_atom_Å": 3.14, "film's_largest_move_Å": "H 0.08", "film's_strain_energy_eV": 0.0, "film's_bonds_changed": "none", "film's_atoms_within_4_Å_of_that_centre": "H -0.52 -2.44 -1.98; H -2.11 -1.93 -1.43; H 0.84 2.88 1.13; O -0.12 -0.06 3.27; O 2.90 -1.29 0.93; O -2.81 1.73 0.45; O -0.81 0.28 -3.25; O 1.57 1.28 -2.74; C -1.55 -2.28 -2.31; O 1.10 -2.25 2.64; O -1.35 2.13 2.64; O 3.41 0.00 -1.32; Si 2.20 -2.62 1.53; O 1.49 -3.44 0.32; H 1.54 -1.85 -2.95; Si 0.17 1.52 -3.51; Si 2.83 0.23 -2.82"}}, "cell 3": {"energy_above_the_free_gas_eV": {"r²SCAN+rVV10": -0.22, "rev-vdW-DF2": -0.19, "PBE0-D3(BJ)": -0.17, "r²SCAN": -0.03}, "r²SCAN+rVV10": {"zero-point_energy_above_the_free_gas's_eV": 0.01, "gas's_wavenumbers_per_cm": [50, 60, 90], "nearest_contacts_Å": "Ar···H 2.90, Ar···H 3.06, Ar···H 3.10, Ar···H 3.14, Ar···O 3.17, Ar···O 3.20", "gas's_Bader_charge": 0.0, "from_its_centre_to_the_untouched_film's_nearest_atom_Å": 2.81, "film's_largest_move_Å": "H 0.13", "film's_strain_energy_eV": 0.01, "film's_bonds_changed": "none", "film's_atoms_within_4_Å_of_that_centre": "H -2.77 0.59 -0.63; H -0.42 -1.98 2.30; H -0.01 -1.84 -2.50; H -1.76 -0.83 2.46; O 2.96 -1.00 0.55; O -1.01 1.09 -2.84; O -1.51 2.83 0.91; O 1.64 -2.91 -0.81; O 0.99 2.89 1.78; C -1.43 -1.86 2.69; O 2.08 2.87 -0.62; O 2.63 1.03 -2.46; C -3.40 1.48 -0.66; Si 3.04 -2.17 -0.58; O 3.18 1.51 1.37; Si 2.38 2.85 0.96; C -0.19 -1.54 -3.54; Si -2.42 3.01 -0.43; H -2.08 -2.55 2.16; Si -1.48 -0.24 -3.65"}}, "cell 4": {"energy_above_the_free_gas_eV": {"r²SCAN+rVV10": -0.18, "rev-vdW-DF2": -0.18, "PBE0-D3(BJ)": -0.18, "r²SCAN": -0.06}, "r²SCAN+rVV10": {"zero-point_energy_above_the_free_gas's_eV": 0.01, "gas's_wavenumbers_per_cm": ["soft", 30, 40], "nearest_contacts_Å": "Ar···H 3.01, Ar···H 3.37, Ar···H 3.38, Ar···H 3.39, Ar···H 3.45, Ar···H 3.48", "gas's_Bader_charge": 0.0, "from_its_centre_to_the_untouched_film's_nearest_atom_Å": 2.9, "film's_largest_move_Å": "H 0.15", "film's_strain_energy_eV": 0.01, "film's_bonds_changed": "none", "film's_atoms_within_4_Å_of_that_centre": "H -0.72 -2.74 1.03; H 3.24 0.64 0.66; H 0.29 -0.42 -3.34; H -2.95 1.47 -0.80; H -3.12 0.09 1.49; H 0.30 1.69 3.03; H -1.46 -0.18 -3.20; H 2.21 -1.90 -2.09; O 0.85 -1.32 3.30; H 3.01 0.78 -1.93; H -3.11 -1.68 1.54; H -1.21 0.92 3.56; C -0.60 -0.04 -3.86; C -0.66 -3.34 1.94; H 2.97 2.27 1.30"}}, "cell 5": {"energy_above_the_free_gas_eV": {"r²SCAN+rVV10": -0.26, "rev-vdW-DF2": -0.23, "PBE0-D3(BJ)": -0.21, "r²SCAN": -0.07}, "r²SCAN+rVV10": {"zero-point_energy_above_the_free_gas's_eV": 0.01, "gas's_wavenumbers_per_cm": [40, 60, 70], "nearest_contacts_Å": "Ar···H 2.89, Ar···H 2.93, Ar···H 3.06, Ar···H 3.09, Ar···H 3.21, Ar···H 3.28", "gas's_Bader_charge": 0.0, "from_its_centre_to_the_untouched_film's_nearest_atom_Å": 2.79, "film's_largest_move_Å": "H 0.14", "film's_strain_energy_eV": 0.0, "film's_bonds_changed": "none", "film's_atoms_within_4_Å_of_that_centre": "H -2.19 1.61 -0.98; H 1.27 -2.36 -1.19; H -1.42 -1.35 -2.36; H 1.25 2.73 0.72; H -0.48 3.11 0.64; H -0.15 1.67 -2.82; H 0.06 2.90 -1.56; O -1.70 -1.94 2.07; O 2.65 -1.50 1.53; O 2.72 1.45 -1.45; O -3.17 0.04 1.28; O 1.85 0.55 3.05; O 0.61 -3.09 1.76; C 0.48 3.43 1.05; C 0.37 2.60 -2.56; O 3.42 0.98 1.03; C 1.95 -3.10 -0.75; Si 2.06 -2.93 1.08; Si 3.11 -0.10 2.22; C -3.13 2.09 -0.68; H 1.18 -1.11 -3.60; H 2.72 -1.02 -2.72; H 0.42 3.34 2.14; H -3.08 -0.72 -2.44"}}}, "run_times": ["r²SCAN+rVV10 relaxation and vibrations of the free gas, in VASP (1 atoms): 98 s on 16 vCPUs (Intel Xeon).", "single points in r²SCAN+rVV10, then rev-vdW-DF2, then r²SCAN, then PBE0-D3(BJ), in VASP, 16 runs (1 to 145 atoms): 177 to 2,418 s each on 16 vCPUs (AMD EPYC, Intel Xeon).", "r²SCAN+rVV10 relaxation of the film alone, in VASP, 10 runs (144 atoms): 234 to 4,065 s each on 16 vCPUs (AMD EPYC, Intel Xeon).", "the search for sites and paths with the learned potential PET-MAD-S 1.6, 5 runs (145 atoms): 1,799 to 4,375 s each on 16 vCPUs (AMD EPYC).", "r²SCAN+rVV10 relaxation of the gas at a site, in VASP, 20 runs (145 atoms): 171 to 740 s each on 16 vCPUs (AMD EPYC, Intel Xeon).", "r²SCAN+rVV10 search for the saddle at a top, in VASP, 30 runs (145 atoms): 420 to 1,890 s each on 16 vCPUs (AMD EPYC, Intel Xeon).", "r²SCAN+rVV10 relaxations from both sides of the highest top, in VASP, 5 runs (145 atoms): 1,045 to 1,882 s each on 16 vCPUs (AMD EPYC).", "single points in r²SCAN+rVV10, in VASP, 10 runs (144 atoms): 329 to 530 s each on 16 vCPUs (AMD EPYC, Intel Xeon).", "r²SCAN+rVV10 vibrations of the gas in the held film, in VASP, 10 runs (145 atoms): 407 to 665 s each on 16 vCPUs (AMD EPYC, Intel Xeon)."]}